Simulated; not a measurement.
{"formula": "TaMn8Ru3", "space_group": "P3m1", "property": "orbital make-up of the electronic states", "method": {"name": "r²SCAN, with Löwdin's projections of the states", "program": "our DFT code", "known_error": "In our tests on 61 crystals, our DFT code and VASP agreed within 0.05 eV on a centre and 1 point on a share nine times in ten, but another choice of orbitals often changes a share by 10 to 60% of itself, and typically moves a centre by 0.1 eV, or by 0.3 for an early metal's d and 0.7 for a metal's p."}, "notes": ["Our DFT code projects the states on free atoms' orbitals, made orthogonal by Löwdin's method, and our own script averages over energy, so counts and shares are approximate.", "A shell's centre is the mean energy of the middle 80% of its filled states, over all its element's atoms, and its marks are the means around their 10% and 90% points. Its count includes its share of the bonds, so a formally empty shell has one too.", "Energies are from the Fermi level, and states are counted down to −12 eV, or −17 for Ta 5d. A shell may have gaps between its marks, so its centre is a mean and needn't be a level. Weight in a distant band can pull a mark far out, and the centre too.", "Densities of states are of both spins, and are converged to about 5%, except beside narrow peaks and in dips. Those at the Fermi level are averaged over about 0.1 eV, so beside a steep edge they take in its tail.", "The rest of the states lies in shells that aren't named, such as most elements' outer s, or in no orbital, as between the atoms. Most metals' empty p shells aren't projected on, so their neighbours' counts and shares take in part of that weight.", "These states are calculated without spin–orbit coupling, which would split Ta 5d.", "The remaining notes are on the crystal's structure and ground state.", "A non-collinear magnetic order, of which none was calculated, may be lower.", "r²SCAN can give a metal moments that are too large, or that the real one lacks, and can choose the wrong order."], "caution": "The crystal's structure or ground state is in some doubt; see the notes after the results.", "structure": {"cell": {"a": 4.834, "c": 7.801}, "sites": [["Ta", "1a", 0, 0, 0], ["Mn", "1b", "1/3", "2/3", 0.0677], ["Mn", "1b", "1/3", "2/3", 0.5684], ["Mn", "3d", 0.1598, 0.8402, 0.3217], ["Mn", "3d", 0.5074, 0.4926, 0.813], ["Ru", "1a", 0, 0, 0.6459], ["Ru", "1c", "2/3", "1/3", 0.1354], ["Ru", "1c", "2/3", "1/3", 0.4975]], "relaxed_in": "r²SCAN", "starting_structure": "a calculated one from the Alexandria database"}, "values": {"filled_shells": {"Ta 5d": {"electrons_per_atom": 4.1, "centre_eV": -2.66, "lower_mark_eV": -4.9, "upper_mark_eV": -0.6}, "Mn 3d": {"electrons_per_atom": 5.7, "centre_eV": -2.9, "lower_mark_eV": -4.7, "upper_mark_eV": -0.8}, "Ru 4d": {"electrons_per_atom": 7.4, "centre_eV": -2.6, "lower_mark_eV": -4.7, "upper_mark_eV": -0.8}}, "states_at_the_fermi_level_per_eV_per_atom": 0.69, "mean_states_per_eV_per_atom_in_ranges_from_the_fermi_level": {"−1.5 to 0 eV": 0.99, "−0.3 to 0 eV": 0.73, "0 to 0.3 eV": 0.79, "0 to 1.5 eV": 1.0}, "shares_at_the_fermi_level_percent": {"Mn 3d": 54, "Ru 4d": 28, "Ta 5d": 8, "the rest": 9}, "states_at_the_fermi_level_per_eV_per_atom_of_its_element": {"Ta 5d": 0.69, "Mn 3d": 0.56, "Ru 4d": 0.78}}, "ground_state": {"method": "r²SCAN", "program": "our DFT code", "energy_above_hull_meV_per_atom": 196, "magnetic_order": "antiferromagnetic"}, "notes_on_the_results": {"notes": ["Within 1.5 eV of the Fermi level the density of states, per eV and atom and averaged over about 0.1 eV, is highest (1.41) at −1.30 eV. Within 1.5 eV of the Fermi level it is lowest (0.69) at the Fermi level.", "The remaining notes are on the crystal's structure and ground state.", "In its magnetic order, a distortion strains the crystal by up to 0.7% and shifts atoms by up to 0.08 Å, which is averaged out in the structure that is given."]}, "run_times": {"this_property": ["Our DFT code, r²SCAN single point with density of states (24 atoms, 200 k-points, 1,008-point k-mesh for the density of states, spin-polarised): 14 min on 16 vCPUs (AMD EPYC)."]}}